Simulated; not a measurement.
{"formula": "Ga2O3", "space_group": "Pna2_1", "property": "Seebeck coefficient against doping and temperature", "of": {"carriers": "electrons"}, "method": {"name": "Boltzmann equation at a constant relaxation time, on r²SCAN's bands with spin–orbit coupling", "program": "The DFT code and BoltzTraP2 26.3.1", "known_error": "In our only tests with gaps over 1 eV in r²SCAN, on three oxides and TiCoSb, whose gaps reach 2.2 eV, it fell short of all 14 measured coefficients, typically by a third. Our checks add no k-points between the lines that a note describes, so a value can occasionally be off by several times what they show, above all where many bands cross near an edge, as in a supercell."}, "notes": ["Each mass is that of one parabolic band with as many electrons and the same conductivity or Seebeck coefficient.", "The values without an axis are for grains of all orientations side by side.", "While one sign of carrier conducts, the coefficient depends on how the relaxation time changes with energy, and not on its length. The second set of values has scattering in proportion to the density of states, which in doped crystals missed measurements by more, nearly always falling short, and sometimes had the wrong sign.", "The highest power factor is sought among the dopings of 10¹⁷ to 10²¹ per cm³ that give the coefficient the carriers' own sign, and leave the Fermi level within 0.5 eV of the gap.", "Doping only moves the Fermi level in the static crystal's bands, which is crude at 10²¹ per cm³. Phonon drag and polarons are left out, and whether the crystal can be so doped or so heated isn't calculated.", "The remaining notes are on the crystal's structure and ground state.", "The gap in r²SCAN is typically 20 to 30% too narrow, by our tests."], "caution": "The crystal's structure or ground state is in some doubt; see the notes after the results.", "structure": {"cell": {"a": 5.043, "b": 8.671, "c": 9.285}, "sites": [["Ga", "4a", 0.1788, 0.0319, 0], ["Ga", "4a", 0.1785, 0.3483, 0.2023], ["Ga", "4a", 0.1875, 0.6617, 0.013], ["Ga", "4a", 0.1922, 0.3493, 0.7907], ["O", "4a", 0.021, 0.1675, 0.1422], ["O", "4a", 0.0221, 0.4881, 0.637], ["O", "4a", 0.0272, 0.8247, 0.1306], ["O", "4a", 0.1509, 0.0019, 0.4075], ["O", "4a", 0.1508, 0.6708, 0.375], ["O", "4a", 0.1536, 0.3409, 0.4018]], "relaxed_in": "r²SCAN", "starting_structure": "a calculated one from the Materials Cloud three-dimensional crystals database, as copied in the data set Massive Atomic Diversity"}, "values": {"net_doping_per_cm3": [1e+18, 1e+19, 1e+20, 1e+21], "seebeck_coefficient_microvolt_per_K": {"300 K": [-320, -141, -38, null], "600 K": [-410, -219, -73, null], "900 K": [-464, -270, -105, null]}, "seebeck_coefficient_with_scattering_by_density_of_states_microvolt_per_K": {"300 K": [-276, null, -21, null], "600 K": [-362, -174, -43, null], "900 K": [-413, -221, -66, null]}, "seebeck_coefficient_by_axis_microvolt_per_K": {"a": {"300 K": [null, -141, -38, null], "600 K": [-411, -220, -74, null], "900 K": [-465, -270, -106, null]}, "b": {"300 K": [-321, -141, -38, null], "600 K": [-410, -219, -73, null], "900 K": [-464, -270, -105, null]}, "c": {"300 K": [null, null, -38, null], "600 K": [-410, -219, -73, null], "900 K": [-464, -270, -105, null]}}, "conductivity_over_relaxation_time_1e18_per_ohm_m_s": {"300 K": [0.11, 1.0, 9.5, null], "600 K": [0.1, 1.0, 9.3, null], "900 K": [0.099, 0.99, 9.2, null]}, "conductivity_over_relaxation_time_by_axis_1e18_per_ohm_m_s": {"a": {"300 K": [null, 1.1, 9.6, null], "600 K": [0.1, 1.0, 9.5, null], "900 K": [0.1, 1.0, 9.3, null]}, "b": {"300 K": [0.11, 1.0, 9.5, null], "600 K": [0.1, 1.0, 9.3, null], "900 K": [0.099, 0.99, 9.2, null]}, "c": {"300 K": [0.11, 1.0, 9.3, null], "600 K": [0.1, 1.0, 9.2, null], "900 K": [0.098, 0.97, 9.0, null]}}, "fermi_level_above_the_conduction_band_bottom_eV": {"300 K": [-0.03, 0.05, 0.28, null], "600 K": [-0.12, 0.02, 0.27, null], "900 K": [-0.22, -0.03, 0.26, null]}, "conductivity_mass_in_electron_masses": {"300 K": [0.26, 0.27, 0.3, null], "600 K": [0.27, 0.28, 0.3, null], "900 K": [0.28, 0.29, 0.31, null]}, "seebeck_mass_in_electron_masses": {"300 K": [0.26, 0.26, 0.27, null], "600 K": [0.26, 0.26, 0.27, null], "900 K": [0.27, 0.27, 0.28, null]}, "highest_power_factor_over_relaxation_time_1e10_W_per_m_K2_s": {"300 K": 2.1, "600 K": 5.8, "900 K": 10}, "doping_at_that_power_factor_per_cm3": {"300 K": 1e+19, "600 K": 3e+19, "900 K": 6e+19}, "seebeck_coefficient_at_that_power_factor_microvolt_per_K": {"300 K": -134, "600 K": -134, "900 K": -135}, "gap_of_these_bands_eV": 3.16}, "ground_state": {"method": "r²SCAN", "program": "dft", "energy_above_hull_meV_per_atom": 16, "magnetic_order": "none"}, "notes_on_the_results": {"notes": ["The bands have a gap of 3.16 eV, against a gap of 3.16 eV without spin–orbit coupling.", "Within 0.3 eV of their bottom, the conduction bands have minima at Γ (one valley).", "The sums count the calculated bands' states within 1.2 eV of the band edges, with BoltzTraP2's limit on the Fermi function's argument (fd._FD_XMAX) set to 60. For the second set, our script finds the mean squared velocity at each energy in bins of 0.005 meV, on up to eight randomly shifted k-meshes.", "BoltzTraP2 interpolated the bands from 232 k-points that symmetry leaves distinct, and misses further points near the edges by about 1 meV. The crystal's lattice planes lie up to 9.3 Å apart, so each k-point near a band edge was put on a line of 12 across the zone, at right angles to those planes. As a check, the sums were repeated with lines of half as many, and with a Fourier series that is smoother from one line to the next, each time with other random shifts. That changes the given tables of Seebeck coefficients and conductivities by 4% or less, with a coefficient's size taken as at least 86 μV/K and at most 500. Any that it changes by over 5%, or doesn't give, is null, as is an axis's coefficient wherever its conductivity is. So is any mass or power factor that rests on one, or itself changes by over 10%, or whose best doping isn't settled.", "A Seebeck coefficient is also null where the Fermi level would lie over 0.5 eV beyond the gap, which wasn't calculated.", "The remaining notes are on the crystal's structure and ground state.", "The crystal lies 16 meV per atom above another structure of this formula, a measured one (COD 2004987) in space group C2/m."]}, "run_times": {"this_property": ["r²SCAN+SOC single point with band energies, 3 runs (40 atoms, 24 k-points): from 46 s (bands at 24 k-points) to 3.6 min (bands at 49 k-points) on 16 vCPUs, summing to 6.5 min.", "r²SCAN+SOC single point with band energies, 2 runs (40 atoms, 24 k-points, bands at 80 k-points): 3.7 to 7.9 min each on 16 vCPUs (Intel Xeon).", "BoltzTraP2, band interpolation and Boltzmann transport, 3 runs (40 atoms, 48 bands): from 22 s to 26 s (both of those: 232 irreducible k-points) on 4 vCPUs (AMD EPYC), summing to 73 s.", "BoltzTraP2, band interpolation and search for valleys (40 atoms, 48 bands, 78 irreducible k-points): 2 s on 4 vCPUs (AMD EPYC).", "Together these used 4.9 vCPU-hours."]}}